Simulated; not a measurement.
{"formula": "Ti3VIr", "space_group": "Pm-3m", "property": "magnetocrystalline anisotropy and orbital moments", "method": {"name": "r²SCAN with spin–orbit coupling, by second variation with a local stand-in for r²SCAN's exchange–correlation kernel in the spins' response", "program": "dft", "known_error": "We haven't tested its orbital moments against measurements."}, "notes": ["Orbital moments are means over a site's atoms, within atomic spheres, in second variation, and positive where parallel to the atom's spin.", "The finest k-mesh has 256 points, with 137 empty bands and a smearing of 0.1 eV.", "The remaining notes are on the crystal's structure and ground state.", "r²SCAN can give a metal moments that are too large, or that the real one lacks, and can choose the wrong order."], "structure": {"cell": {"a": 6.228}, "sites": [["Ti", "1a", 0, 0, 0], ["Ti", "8g", 0.2599, 0.2599, 0.2599], ["V", "3d", 0.5, 0, 0], ["Ir", "3c", 0, 0.5, 0.5]], "relaxed_in": "r²SCAN", "starting_structure": "a calculated one from the Alexandria database"}, "values": {"anisotropy_constant_MJ_per_m3": null, "spin_magnetisation_T": 0.19, "orbital_moments_μB": {"spins along a": {"Ti1": -0.013, "Ti2": -0.006, "V": -0.011, "Ir": 0.013}}}, "ground_state": {"method": "r²SCAN", "program": "dft", "energy_above_hull_meV_per_atom": 46, "magnetic_order": "ferrimagnetic"}, "notes_on_the_results": {"notes": ["In the calculated order, spins are opposed in all of the Ti1–V pairs at 3.11 Å and in none of the V–V pairs at 4.40 Å. An element's sites are numbered as they come in the structure. The real crystal's pattern can be another.", "Spin–orbit coupling is added to the collinear state by second variation. In r²SCAN the spin moments within atomic spheres are Ti1 −1.09, Ti2 −0.13, V 1.89, Ir 0.06 μB.", "The crystal and its order are cubic, so to second order in the coupling no direction is favoured. The fourth-order constant that is left isn't calculated. In a metal it is usually some hundredths of a MJ/m³, but can be much more where an atom has a large orbital moment."]}, "run_times": {"this_property": ["r²SCAN single point with force-theorem magnetic anisotropy (15 atoms, 256 k-points, spin-polarised): 37 s on 16 vCPUs (AMD EPYC)."]}}